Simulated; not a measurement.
{"reaction": "Ga(hfac)3 + H2O → Ga(OH)(hfac)2 + Hhfac", "what": "Exchange of hfac in tris(hexafluoroacetylacetonato)gallium with H2O, in the gas", "ligands": {"hfac": "hexafluoroacetylacetonato", "OH": "hydroxo"}, "about": "Each species is calculated as one uncharged molecule in vacuum, in its lowest form found, whatever its form in a real solid, liquid or vapour. Molecules are chosen to fill series, and some have never been made.", "series": ["Exchange of hfac in M(hfac)3 with H2O, in the gas", "Exchange of X in GaX3 with H2O, in the gas"], "method": {"program": "The DFT code, in Gaussian basis sets, with all electrons and scalar relativity (X2C).", "structures": "Shapes, conformers and spins were searched with the learned potential OrbMol-v2. The lowest few of each spin were then relaxed in PBE0-D3(BJ), which also gave the harmonic vibrations. That used x2c-TZVPPall on C and H, and the energies' basis on other atoms.", "energies": "Single points on those structures, each with a search for lower electronic states, in x2c-TZVPPall (quadruple zeta from K on) with added diffuse functions, and with no counterpoise correction. Open shells are unrestricted, and so is a singlet where that lowers it. Each species has the spin that is lowest in ωB97M-V, which is the main method. ωB97M(2) is a double hybrid.", "thermal_terms": "An ideal gas at 1 bar, of rigid rotors with PBE0-D3(BJ)'s unscaled harmonic vibrations. The entropy of modes under about 100 cm⁻¹ is damped by Grimme's formula. Only one conformer counts, so entropies and free energies of floppy molecules are rough. All the methods share these terms, and the spin–orbit shift.", "charges_and_bond_orders": "Intrinsic charges and spin populations come from the DFT code's own form of intrinsic atomic orbitals, and bond orders are Wiberg–Mayer indices in similar orbitals.", "spin_orbit_coupling": "Only degenerate radicals' first-order lowering is counted, from their PBE0 orbitals, or for a free atom from the DFT code's built-in PBE atom."}, "check_against_measurements": "This reaction counts as unchecked, as the check had too few cases like it. On 30 measured exchange enthalpies (nearly all the mean, per ligand, of replacing all of a centre's halides, methyls or hydrides with HF or water), ωB97M-V is off by a mean of 5 kJ/mol (11%), and passes the marks that were set beforehand.", "check_of_the_search": "Of 139 random reactions that were searched again, with 2.5 times the effort and other random starts, 0 of 263 species and 2 of 32 saddles came out over 4 kJ/mol lower. The largest fall in a barrier was 41 kJ/mol (13%). The reaction enthalpies moved by a mean of 0.1 kJ/mol (0.04%). That leaves out 1 whose repeat hadn't ended.", "products_less_reactants": {"enthalpy_at_298_K_kJ_per_mol": {"ωB97M-V": 84.8, "PBE0-D3(BJ)": 75.9, "r²SCAN-D4": 85.7, "ωB97M(2)": 85.3}, "agreement": "The 4 values agree on its sign. They span 10 kJ/mol, or 12% of ωB97M-V's.", "its_parts_kJ_per_mol": {"ωB97M-V electronic energy": 84.2, "spin–orbit shift": 0.0, "PBE0-D3(BJ) zero-point energy": 5.7, "heating to 298 K": -5.1}, "PBE0-D3(BJ)_entropy_at_298_K_J_per_mol_K": 72, "ωB97M-V_Gibbs_energy_at_1_bar_kJ_per_mol": {"298 K": 63, "500 K": 47, "700 K": 31}, "D3(BJ)_dispersion's_part_of_PBE0's_value_kJ_per_mol": 17.0}, "barrier": {"path": "One step, in the reactant's spin, in which one molecule of the co-reactant binds to the centre, and passes a hydrogen to the leaving ligand's donor atom. No other mechanism was searched, and one may be faster. Any complex of the two reactants isn't calculated here. Where a Lewis acid meets a base such as NH3 or H2O, the barrier from their complex can be higher by 100 kJ/mol or more.", "search": "It's the lowest found in 48 tries with the learned potential OrbMol-v2, refined in PBE0-D3(BJ). Only the potential's own saddle, which lies close by, was followed downhill to both sides.", "check_against_measurements": "This kind of step is unchecked, as the check had no such case. A check on 9 measured activation energies (of β-hydride elimination from alkyls of B, Al and Ga, and of the decay of SiH4, Si2H6 and GeH4) missed its marks, as only 5 gave a saddle in PBE0. With ωB97M-V added for such saddles, 9 of the same cases give one, and ωB97M-V is off by a mean of 10 kJ/mol (6.3%), and most on Si2H6, whose saddle lies under its products. Its changes between like molecules are 83% off, and too few are clear for a verdict.", "notes": ["In enthalpy the saddle lies below the separate products, so parting those takes more than this barrier."], "from_the_separate_reactants_to_the_saddle_without_tunnelling": {"enthalpy_at_298_K_kJ_per_mol": {"ωB97M-V": 70.5, "PBE0-D3(BJ)": 69.4, "r²SCAN-D4": 66.1, "ωB97M(2)": 75.0}, "agreement": "The 4 values agree on its sign. They span 9 kJ/mol, or 13% of ωB97M-V's.", "its_parts_kJ_per_mol": {"ωB97M-V electronic energy": 76.7, "spin–orbit shift": 0.0, "PBE0-D3(BJ) zero-point energy": -1.5, "heating to 298 K": -4.7}, "PBE0-D3(BJ)_entropy_at_298_K_J_per_mol_K": -152, "ωB97M-V_Gibbs_energy_at_1_bar_kJ_per_mol": {"298 K": 116, "500 K": 148, "700 K": 181}, "D3(BJ)_dispersion's_part_of_PBE0's_value_kJ_per_mol": -10.6}, "saddle_in_PBE0-D3(BJ)": {"imaginary_wavenumber_cm⁻¹": 636, "breaking": [{"bond": "O–H", "length_Å": 1.21, "order": 0.4}, {"bond": "Ga–O", "length_Å": 2.407, "order": 0.16}], "forming": [{"bond": "O–H", "length_Å": 1.195, "order": 0.42}, {"bond": "Ga–O", "length_Å": 1.902, "order": 0.52}], "moving_hydrogen's_intrinsic_charge_e": 0.39, "centre's_intrinsic_charge_e": 1.23, "atoms_Å": "Ga 0.000 0.000 0.000; F -0.122 0.815 5.435; C 0.271 0.245 4.302; F -0.666 -0.638 3.938; F 1.391 -0.445 4.552; C 0.521 1.248 3.180; O 0.967 0.719 2.083; C 0.289 2.562 3.400; C 0.534 3.590 2.420; C 0.080 5.006 2.861; F -1.244 5.025 3.062; F 0.668 5.353 4.014; F 0.376 5.919 1.952; O 1.039 3.462 1.328; H -0.098 2.858 4.363; F -1.313 3.776 -2.508; C -0.562 3.943 -1.410; F 0.280 4.943 -1.636; F -1.362 4.270 -0.410; C 0.174 2.623 -1.131; O -0.533 1.765 -0.544; C 1.473 2.468 -1.597; C 2.144 1.275 -1.420; C 3.583 1.130 -1.932; F 4.031 2.247 -2.497; F 4.393 0.817 -0.924; F 3.643 0.153 -2.835; O 1.712 0.224 -0.866; H 1.970 3.298 -2.070; F -3.667 -1.128 2.690; C -3.877 -0.292 1.676; F -5.069 -0.565 1.150; F -3.901 0.948 2.146; C -2.745 -0.447 0.645; O -1.642 -0.020 1.054; C -3.023 -1.045 -0.583; C -2.032 -1.264 -1.523; C -2.390 -1.956 -2.846; F -1.688 -3.079 -2.971; F -3.683 -2.261 -2.921; F -2.090 -1.156 -3.866; O -0.807 -0.965 -1.446; H -4.031 -1.357 -0.799; O 0.731 -1.361 1.109; H 0.973 -0.458 1.877; H 1.545 -1.734 0.760"}}, "rates": {"method": "Transition-state theory for this one path, with no tunnelling or recrossing, for a free precursor molecule in 100 Pa of the co-reactant. It's capped where the step or its reverse would outrun the collisions of hard spheres 5 Å across. Where the two bind by over about 90 kJ/mol, most of the precursor can be held as their complex, and reacts more slowly than this. It's the forward rate alone, in the high-pressure limit, so a small molecule at a reactor's pressure can be far slower, and a surface far faster. The rates aren't checked against measurements, and an error of 10 kJ/mol changes one 8-fold at 300 °C. The methods share their entropies, whose error can be tenfold too, and isn't in the spread.", "200 °C": {"log10_of_the_rate_per_s": {"ωB97M-V": -5.9, "PBE0-D3(BJ)": -5.8, "r²SCAN-D4": -5.4, "ωB97M(2)": -6.4}, "spread_across_methods_in_powers_of_ten": 1.0, "in_ωB97M-V": {"set_by": "the saddle", "ΔH_kJ_per_mol": 70, "log10_of_the_prefactor_of_exp(−ΔH/RT)_per_s": 1.9}}, "300 °C": {"log10_of_the_rate_per_s": {"ωB97M-V": -4.5, "PBE0-D3(BJ)": -4.4, "r²SCAN-D4": -4.1, "ωB97M(2)": -4.9}, "spread_across_methods_in_powers_of_ten": 0.8, "in_ωB97M-V": {"set_by": "the saddle", "ΔH_kJ_per_mol": 71, "log10_of_the_prefactor_of_exp(−ΔH/RT)_per_s": 1.9}}, "400 °C": {"log10_of_the_rate_per_s": {"ωB97M-V": -3.5, "PBE0-D3(BJ)": -3.5, "r²SCAN-D4": -3.2, "ωB97M(2)": -3.9}, "spread_across_methods_in_powers_of_ten": 0.7, "in_ωB97M-V": {"set_by": "the saddle", "ΔH_kJ_per_mol": 72, "log10_of_the_prefactor_of_exp(−ΔH/RT)_per_s": 2.0}}}, "species": [{"species": "Ga(hfac)3", "name": "tris(hexafluoroacetylacetonato)gallium", "formula": "C15H3F18GaO6", "spin": "singlet", "starts_relaxed": {"by the learned potential": 32, "by DFT, until clearly higher": 2}, "in_PBE0-D3(BJ)": {"bonds_to_the_centre": [{"ligand": "hfac", "count": 2, "binds": "by 2 of its 2 possible donor atoms", "distances_Å": {"Ga–O": [1.96, 1.965]}, "sum_of_those_bonds'_orders": 0.86, "ligand's_intrinsic_charge_e": -0.4}, {"ligand": "hfac", "count": 1, "binds": "by 2 of its 2 possible donor atoms", "distances_Å": {"Ga–O": [1.95, 1.95]}, "sum_of_those_bonds'_orders": 0.88, "ligand's_intrinsic_charge_e": -0.39}], "angles_degrees": {"O–Ga–O": [89, 90, 91, 92, 179]}, "centre's_charge_e": {"intrinsic": 1.2, "Bader": 2.1}, "dipole_moment_D": 0.14, "highest_filled_level_eV": -8.46, "orbital_gap_eV": 5.01, "zero_point_energy_kJ_per_mol": 535.0, "entropy_at_298_K_J_per_mol_K": 949, "strongest_harmonic_infrared_bands_[cm⁻¹,km/mol]": [[1204, 746], [1246, 1599], [1281, 1485], [1609, 760], [1700, 1422]], "atoms_Å": "Ga 0.000 0.000 0.000; F 0.731 -1.685 4.928; C 0.578 -2.062 3.661; F -0.556 -2.757 3.570; F 1.588 -2.862 3.338; C 0.520 -0.865 2.698; O 0.399 -1.208 1.497; C 0.598 0.422 3.212; C 0.559 1.531 2.375; C 0.723 2.933 2.981; F -0.351 3.671 2.716; F 0.887 2.896 4.302; F 1.787 3.531 2.448; O 0.408 1.549 1.130; H 0.715 0.563 4.272; F -1.194 2.063 -3.966; C -0.256 2.693 -3.262; F 0.628 3.207 -4.115; F -0.828 3.694 -2.600; C 0.394 1.714 -2.270; O -0.428 1.216 -1.462; C 1.759 1.475 -2.353; C 2.382 0.575 -1.498; C 3.892 0.330 -1.639; F 4.434 1.066 -2.608; F 4.505 0.633 -0.496; F 4.121 -0.951 -1.912; O 1.858 -0.104 -0.581; H 2.342 1.985 -3.100; F -3.678 -0.479 2.614; C -3.986 -0.568 1.320; F -4.884 -1.540 1.175; F -4.545 0.577 0.942; C -2.708 -0.827 0.507; O -1.860 0.092 0.621; C -2.604 -1.992 -0.240; C -1.471 -2.256 -1.000; C -1.430 -3.525 -1.866; F -0.415 -4.298 -1.488; F -2.552 -4.236 -1.772; F -1.254 -3.194 -3.143; O -0.427 -1.566 -1.089; H -3.423 -2.691 -0.250"}}, {"species": "H2O", "name": "water", "formula": "H2O", "smiles": "O", "spin": "singlet"}, {"species": "Ga(OH)(hfac)2", "name": "bis(hexafluoroacetylacetonato)(hydroxo)gallium", "formula": "C10H3F12GaO5", "spin": "singlet", "starts_relaxed": {"by the learned potential": 32, "by DFT, until clearly higher": 2}, "in_PBE0-D3(BJ)": {"bonds_to_the_centre": [{"ligand": "OH", "count": 1, "distances_Å": {"Ga–O": 1.769}, "bond_order": 0.84, "relaxed_force_constant_N_per_m": 388, "ligand's_intrinsic_charge_e": -0.44}, {"ligand": "hfac", "count": 1, "binds": "by 2 of its 2 possible donor atoms", "distances_Å": {"Ga–O": [1.912, 1.99]}, "sum_of_those_bonds'_orders": 0.89, "ligand's_intrinsic_charge_e": -0.39}, {"ligand": "hfac", "count": 1, "binds": "by 2 of its 2 possible donor atoms", "distances_Å": {"Ga–O": [1.913, 2.026]}, "sum_of_those_bonds'_orders": 0.86, "ligand's_intrinsic_charge_e": -0.4}], "angles_degrees": {"O–Ga–O": [85, 86, 88, 90, 93, 96, 108, 125, 127, 171]}, "centre's_charge_e": {"intrinsic": 1.24, "Bader": 2.03}, "dipole_moment_D": 1.85, "highest_filled_level_eV": -8.5, "orbital_gap_eV": 5.12, "zero_point_energy_kJ_per_mol": 392.5, "entropy_at_298_K_J_per_mol_K": 763, "strongest_harmonic_infrared_bands_[cm⁻¹,km/mol]": [[1209, 747], [1246, 1024], [1280, 988], [1609, 569], [1707, 710]], "atoms_Å": "Ga 0.000 0.000 0.000; O -0.942 -1.291 0.759; H -1.843 -1.024 0.943; F 1.815 2.771 3.148; C 2.561 2.636 2.055; F 3.840 2.628 2.422; F 2.359 3.696 1.275; C 2.165 1.356 1.306; O 0.952 1.365 0.942; C 3.106 0.371 1.101; C 2.771 -0.798 0.409; C 3.853 -1.869 0.180; F 5.019 -1.527 0.728; F 4.043 -2.042 -1.125; F 3.468 -3.024 0.710; O 1.661 -1.094 -0.072; H 4.108 0.505 1.470; F -3.243 3.831 -1.792; C -2.941 3.077 -0.736; F -2.585 3.882 0.260; F -4.036 2.414 -0.372; C -1.805 2.083 -1.037; O -1.512 1.347 -0.075; C -1.224 2.077 -2.307; C -0.236 1.167 -2.619; C 0.356 1.152 -4.036; F 1.670 1.362 -3.978; F 0.144 -0.031 -4.604; F -0.180 2.090 -4.813; O 0.281 0.289 -1.870; H -1.566 2.770 -3.057"}}, {"species": "Hhfac", "name": "hexafluoroacetylacetone (enol)", "formula": "C5H2F6O2", "smiles": "O=C(/C=C(\\O)C(F)(F)F)C(F)(F)F", "spin": "singlet"}], "run_times": ["search over shapes, conformers and spins, with the learned potential OrbMol-v2, 4 runs (3 to 43 atoms): 13 to 528 s each on 4 vCPUs (AMD EPYC, Intel Xeon).", "PBE0-D3(BJ) relaxations and vibrations, in the DFT code (43 atoms): 1,023 s on 32 vCPUs (AMD EPYC).", "single points in four functionals, with PBE0's charges and bond orders, in the DFT code, 2 runs (43 to 46 atoms): 578 to 698 s each on 32 vCPUs (AMD EPYC).", "PBE0-D3(BJ) relaxations and vibrations, in the DFT code (3 atoms): 7 s on 4 vCPUs (AMD EPYC).", "single points in four functionals, with PBE0's charges and bond orders, in the DFT code (3 atoms): 13 s on 4 vCPUs (AMD EPYC).", "PBE0-D3(BJ) relaxations and vibrations, in the DFT code (31 atoms): 1,491 s on 16 vCPUs (AMD EPYC).", "single points in four functionals, with PBE0's charges and bond orders, in the DFT code (31 atoms): 575 s on 16 vCPUs (AMD EPYC).", "PBE0-D3(BJ) relaxations and vibrations, in the DFT code (15 atoms): 81 s on 8 vCPUs (AMD EPYC).", "single points in four functionals, with PBE0's charges and bond orders, in the DFT code (15 atoms): 58 s on 8 vCPUs (AMD EPYC).", "search for the saddle point, with the learned potential OrbMol-v2 (46 atoms): 3,179 s on 4 vCPUs (AMD EPYC).", "PBE0-D3(BJ) saddle search and vibrations, in the DFT code (46 atoms): 628 s on 32 vCPUs (AMD EPYC)."]}